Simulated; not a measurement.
{"formula": "InSbO4", "space_group": "P2_1/c", "property": "relaxed structure and formation energy", "method": {"name": "r²SCAN", "program": "dft", "known_error": "On oxides and halides in our tests, it missed measured formation enthalpies by 0.07 eV per atom and volumes by 1% on average. Its competing phases and elements may have used any of our builds. Put on one zero, their energies agreed within 0.13 meV per atom in nine of ten, but about one magnetic run in fifty ended in another state."}, "notes": ["A learned potential took the relaxation's first steps, and DFT finished it. No distortion of lower symmetry was looked for, except any that an order of spins or orbitals brings, so the crystal may be unstable against one.", "The values with spin–orbit coupling rest on a further run, with no atom moved. All the others leave it out.", "The hull is built from a list of measured and predicted phases of these elements, in the same method. Most of those were relaxed by a learned potential and then loosely by DFT, which in a few left the potential's cell as it was.", "A label such as O1 counts that element's sites, in the structure's order.", "The gap of an oxide of Zn, Cd, In or tetravalent Sn in r²SCAN is often half the real one."], "structure": {"cell": {"a": 5.754, "b": 4.802, "c": 5.691, "beta": 111.22}, "sites": [["In", "2a", 0, 0, 0], ["Sb", "2d", 0.5, 0, 0.5], ["O", "4e", 0.1712, 0.1714, 0.3686], ["O", "4e", 0.3631, 0.7141, 0.6737]], "relaxed_in": "r²SCAN", "before_relaxation": {"source": "a calculated one from the Alexandria database", "space_group": "P2_1/c", "cell": {"a": 5.841, "b": 4.866, "c": 5.771, "beta": 111.45}, "sites": [["In", "2a", 0, 0, 0], ["Sb", "2d", 0.5, 0, 0.5], ["O", "4e", 0.1706, 0.1705, 0.3674], ["O", "4e", 0.3621, 0.7138, 0.6732]]}}, "values": {"formation_energy_eV_per_atom": -1.723, "energy_above_hull_meV_per_atom": 0, "cohesive_energy_eV_per_atom": 4.44, "band_gap_eV": 1.68, "gap_is_direct": true, "least_direct_gap_eV": 1.68, "density_g_per_cm3": 6.81, "volume_Å3_per_atom": 12.22, "magnetic_order": "none", "formation_energy_with_spin_orbit_eV_per_atom": -1.715, "band_gap_with_spin_orbit_eV": 1.68, "least_direct_gap_with_spin_orbit_eV": 1.68, "dimensions_of_bonding": 3, "is_polar": false, "nearest_neighbours_Å": {"Sb–O": 1.95, "In–O": 2.13}, "neighbours": {"In": "6 O (4 at 2.13 and 2 at 2.21 Å) [InO₆ octahedron, angles 73 to 107°]", "Sb": "6 O (2 at 1.95, 2 at 2.01 and 2 at 2.02 Å) [SbO₆ octahedron, angles 82 to 98°]", "O1": "1 Sb at 1.95 Å and 2 In at 2.13 Å", "O2": "2 Sb at 2.01 and 2.02 Å and 1 In at 2.21 Å"}, "shortest_distances_of_other_pairs_Å": {"In–Sb": 3.23, "In–In": 3.72, "Sb–Sb": 3.72}, "lowest_mixture_of_other_formulas": [{"formula": "In11Sb3O24", "space_group": "P1", "share_of_atoms": 0.576, "formation_energy_eV_per_atom": -1.772, "structure_is_from": "the Materials Project"}, {"formula": "Sb2O5", "space_group": "C2/c", "share_of_atoms": 0.424, "formation_energy_eV_per_atom": -1.415}], "energy_above_that_mixture_meV_per_atom": -102}, "measured": ["Measured on InSbO4 (tetragonal, P42/mnm): density 6.89 g/cm³ (calculated from lattice parameters).", "Measured on InSbO4 (monoclinic): density 6.89 g/cm³."], "notes_on_the_results": {"notes": ["Through its 6 O, In shares edges with 2 Sb, and corners with 4 In (In–O–In 122°) and 4 Sb. Through its 6 O, Sb shares edges with 2 In, and corners with 4 In and 4 Sb (Sb–O–Sb 135°).", "The formation energy is relative to tetragonal In, rhombohedral Sb and O₂ molecules.", "Another structure of this formula, one from the Materials Project in space group P2_1/c too but with its atoms arranged differently, lies 12 meV per atom above the crystal.", "The relaxed crystal is itself among the listed phases, one from Alexandria.", "No moments survive from a start with parallel spins.", "The band gap is direct, at Γ."]}, "run_times": {"relaxation_and_ground_state": ["The learned potential PET-MAD, first guess at the structure, which DFT may not use (12 atoms): 9 s on 4 vCPUs (Intel Xeon).", "r²SCAN single point, 3 runs (12 atoms): from 6 s (36 k-points) to 14 s (240 k-points) on 4 vCPUs (AMD EPYC), summing to 28 s.", "r²SCAN relaxation (12 atoms, 64 k-points, 5 steps): 12 s on 4 vCPUs (AMD EPYC).", "r²SCAN single point with band energies (12 atoms, 64 k-points, bands at 144 k-points): 7 s on 16 vCPUs (AMD EPYC).", "r²SCAN single point with band energies (12 atoms, 64 k-points, bands at 5 k-points): 8 s on 4 vCPUs (AMD EPYC).", "r²SCAN+SOC single point with band energies (12 atoms, 36 k-points, bands at 13 k-points): 5 s on 16 vCPUs (AMD EPYC).", "Together these used 7.0 vCPU-minutes."]}}